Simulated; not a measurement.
{"formula": "NaNb2PS10", "space_group": "C2/c", "property": "refractive index and optical absorption", "method": {"name": "r²SCAN+rVV10 by independent particles, moved to HSE06's gap, without excitons, local fields, phonons or spin–orbit coupling", "program": "dft", "known_error": "In our tests on 54 crystals with direct gaps over 1.2 eV, it missed the refractive index measured below the gap by 3% on average, while Abbe numbers were about a quarter too high, and absorption near the edge was often only half the measured."}, "notes": ["Local fields would lower the index and the absorption most for light polarised perpendicular to its layers. In our tests on four layered semiconductors, that index less the one within the layers was 0.2 to 0.6 too high, so a large birefringence may be half the real one, and a small one many times too small or of the wrong sign.", "The onsets share the error of HSE06's gap. In our tests on 150 semiconductors to which it gave 1 to 4 eV, HSE06 missed the measured gap by 0.3 eV on average, and was up to about 1 eV too narrow in ionic ones.", "Coordinates of k are in the reciprocal axes of the conventional cell.", "The remaining notes are on the crystal's structure and ground state.", "The gap in r²SCAN+rVV10 is typically 20 to 30% too narrow, by our tests."], "values": {"refractive_index_at_long_wavelengths": 2.49, "electronic_permittivity": 6.18, "refractive_index_at_589_nm": 2.67, "refractive_index_at_589_nm_by_polarisation": {"along a": 2.49, "along b": 2.62, "along c": 2.89}, "birefringence_at_long_wavelengths": 0.263, "birefringence_at_589_nm": 0.403, "abbe_number": null, "onset_of_direct_absorption_at_1_per_μm_eV": 2.56, "onset_above_band_gap_eV": 0.03, "onset_of_direct_absorption_at_10_per_μm_eV": 3.17, "direct_absorption_at_589_nm_per_μm": 0, "efficiency_of_an_ideal_solar_cell_0.5_μm_thick_by_direct_absorption_percent": 11.1}, "structure": {"cell": {"a": 24.829, "b": 7.773, "c": 12.921, "beta": 91.41}, "sites": [["Na", "8f", 0.0576, 0.0038, 0.115], ["Nb", "8f", 0.1413, 0.4332, 0.2218], ["Nb", "8f", 0.1418, 0.44, 0.5132], ["P", "8f", 0.1037, 0.1039, 0.3697], ["S", "8f", 0.0512, 0.0904, 0.8717], ["S", "8f", 0.0678, 0.3858, 0.6473], ["S", "8f", 0.0685, 0.3778, 0.0784], ["S", "8f", 0.0702, 0.3488, 0.3648], ["S", "8f", 0.1489, 0.1017, 0.2393], ["S", "8f", 0.1508, 0.1093, 0.5018], ["S", "8f", 0.1579, 0.3474, 0.8666], ["S", "8f", 0.2112, 0.451, 0.3708], ["S", "8f", 0.2126, 0.3688, 0.097], ["S", "8f", 0.2132, 0.3834, 0.6445]], "relaxed_in": "r²SCAN+rVV10", "starting_structure": "a calculated one from the Materials Project"}, "ground_state": {"method": "r²SCAN+rVV10", "program": "dft", "energy_above_hull_meV_per_atom": 0, "magnetic_order": "none"}, "notes_on_the_results": {"notes": ["Every transition is moved up by 0.71 eV, which makes the least direct gap 2.54 eV, as in HSE06. That is also its band gap, to within 0.02 eV.", "The transition across r²SCAN+rVV10's least direct gap, at a point near k = (0.2, 0.51, 0.06), is weak: its Kane energy 2|p|²/m is 0.12 eV, as a mean over polarisations. That is summed over the 2 transitions within about 0.03 eV of the lowest. The first transition at that point whose mean Kane energy is 1 eV or more lies 1.47 eV higher.", "The polarisations' onsets lie close together: their spread, from where one reaches 1 per μm to where all do, is 0.08 eV.", "Up to 10 eV, the mean ε₂, smoothed by 0.1 eV, has peaks of 0.92 at 2.8 eV, 8.9 at 5.0 eV and 7.5 at 7.5 eV.", "The mean index rises by 0.2836 from 656 to 486 nm, for an Abbe number of 5.9, which doesn't count, since the crystal absorbs at or near those wavelengths.", "Sunlight (AM1.5G) offers 5.9 mA/cm² above the band gap of 2.53 eV, of which a film 500 nm thick on a mirror, with no reflection at its front, absorbs 5.4. With only the radiative loss of a perfect absorber with that gap, a film's efficiency would be 11.1%."]}, "run_times": {"this_property": ["HSE06 single point with band energies (56 atoms, 6 k-points, bands at 6 k-points): 2.4 min on 32 vCPUs (Intel Xeon).", "r²SCAN+rVV10 single point with independent-particle optics (56 atoms, 16 k-points, 472 bands, k·p interpolation between the k-points): 53 s on 16 vCPUs (AMD EPYC).", "r²SCAN+rVV10 single point with independent-particle optics (56 atoms, 16 k-points, 1 k-point for the optics, 132 empty bands): 66 s on 16 vCPUs (Intel Xeon).", "Together these used 1.8 vCPU-hours."]}}